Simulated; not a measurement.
{"formula": "C5H6N10O", "space_group": "P-1", "property": "relaxed structure and formation energy", "method": {"name": "r²SCAN+rVV10", "program": "dft", "known_error": "On molecular and organic crystals with hydrogen in our tests, none with a Hubbard U, it put 14 formation energies 0.1 eV per atom below their measured enthalpies, and made volumes 5% too small, on average. Its competing phases and elements may have used any of our builds. Put on one zero, their energies agreed within 0.13 meV per atom in nine of ten, but about one magnetic run in fifty ended in another state."}, "notes": ["The hull is built from a list of measured and predicted phases of these elements, in the same method. Most of those were relaxed by a learned potential and then loosely by DFT, which in a few left the potential's cell as it was.", "The formation energy leaves out zero-point energy, which matters with so much hydrogen, and in our tests those of compounds rich in N–H bonds lay 0.06 to 0.19 eV per atom below their measured enthalpies.", "The cohesive energy is relative to free atoms, and not to free molecules.", "An organic compound can lie far above the hull and still keep, since its bonds change only over high barriers.", "The groups are judged by their atoms' distances, and leave out bonds to metals.", "A label such as C1 counts that element's sites, in the structure's order.", "The formation energy is relative to graphite, H₂ molecules, O₂ molecules and N₂ molecules.", "Our list of phases has no other structure of this formula, so none was compared.", "In a crystal of molecules, the gap in r²SCAN+rVV10 was typically 35 to 45% narrower than by G₀W₀ in our tests."], "structure": {"cell": {"a": 6.743, "b": 8.048, "c": 8.45, "alpha": 109.57, "beta": 109.63, "gamma": 92.27}, "sites": [["C", "2i", 0.039, 0.4064, 0.2077], ["C", "2i", 0.0378, 0.8311, 0.3541], ["C", "2i", 0.067, 0.7665, 0.498], ["C", "2i", 0.1616, 0.1583, 0.7723], ["C", "2i", 0.2203, 0.6859, 0.7277], ["H", "2i", 0.2335, 0.4906, 0.1107], ["H", "2i", 0.3385, 0.3687, 0.2411], ["H", "2i", 0.369, 0.2875, 0.7166], ["H", "2i", 0.4772, 0.2411, 0.9059], ["H", "2i", 0.4563, 0.7095, 0.4804], ["H", "2i", 0.4898, 0.087, 0.3616], ["O", "2i", 0.1018, 0.9405, 0.1763], ["N", "2i", 0.0051, 0.666, 0.6794], ["N", "2i", 0.0951, 0.2857, 0.465], ["N", "2i", 0.1192, 0.0897, 0.8808], ["N", "2i", 0.1443, 0.573, 0.9002], ["N", "2i", 0.1948, 0.8921, 0.319], ["N", "2i", 0.2403, 0.4588, 0.2201], ["N", "2i", 0.2628, 0.7519, 0.6114], ["N", "2i", 0.3141, 0.6314, 0.8589], ["N", "2i", 0.3612, 0.2008, 0.7785], ["N", "2i", 0.4667, 0.7801, 0.6089]], "relaxed_in": "r²SCAN+rVV10", "before_relaxation": {"source": "a measured one from the Crystallography Open Database", "space_group": "P-1", "cell": {"a": 6.811, "b": 8.207, "c": 8.512, "alpha": 108.62, "beta": 109.31, "gamma": 92.75}, "sites": [["C", "2i", 0.0355, 0.4054, 0.2079], ["C", "2i", 0.036, 0.8314, 0.3524], ["C", "2i", 0.0665, 0.7655, 0.4968], ["C", "2i", 0.1611, 0.1592, 0.7722], ["C", "2i", 0.2195, 0.6843, 0.724], ["H", "2i", 0.23, 0.4775, 0.1223], ["H", "2i", 0.311, 0.375, 0.2308], ["H", "2i", 0.369, 0.276, 0.721], ["H", "2i", 0.461, 0.231, 0.886], ["H", "2i", 0.464, 0.7209, 0.4991], ["H", "2i", 0.4982, 0.1076, 0.3696], ["O", "2i", 0.0997, 0.9439, 0.1772], ["N", "2i", 0.0078, 0.6646, 0.6779], ["N", "2i", 0.0932, 0.2858, 0.4659], ["N", "2i", 0.1214, 0.0893, 0.8792], ["N", "2i", 0.1453, 0.5743, 0.8984], ["N", "2i", 0.1916, 0.8947, 0.3196], ["N", "2i", 0.236, 0.4581, 0.2198], ["N", "2i", 0.261, 0.7504, 0.6073], ["N", "2i", 0.3152, 0.632, 0.8546], ["N", "2i", 0.3593, 0.2043, 0.7786], ["N", "2i", 0.464, 0.7801, 0.6057]]}}, "values": {"formation_energy_eV_per_atom": 0.101, "energy_above_hull_meV_per_atom": 375, "cohesive_energy_eV_per_atom": 4.6, "band_gap_eV": 2.38, "gap_is_direct": false, "least_direct_gap_eV": 2.39, "density_g_per_cm3": 1.84, "volume_Å3_per_atom": 9.11, "magnetic_order": "none", "covalent_groups_of_non_metals_per_formula_unit": {"C5H6N10O": 1}, "dimensions_of_bonding": 0, "is_polar": false, "nearest_neighbours_Å": {"H–N": 1.01, "C–N": 1.3, "O–N": 1.35}, "neighbours": {"C1 and C5": "3 N at 1.30 to 1.37 Å", "C2": "1 N at 1.31 Å and 2 C at 1.43 and 1.44 Å", "C3 and C4": "2 N at 1.31 to 1.38 Å and 1 C at 1.43 to 1.44 Å", "H1 and H2": "1 N at 1.02 to 1.03 Å, facing 1 N at 2.02 to 2.19 Å (N–H···N 157 to 164°)", "H3, H5 and H6": "1 N at 1.01 to 1.02 Å, facing 1 N at 2.30 to 2.38 Å (N–H···N 123 to 140°)", "H4": "1 N at 1.03 Å, facing 1 N at 1.90 Å (N–H···N 167°)", "O": "2 N at 1.35 and 1.39 Å (112° apart)", "N1 and N7": "2 C at 1.36 to 1.38 Å and 1 N at 1.37 to 1.39 Å", "N2, N4 and N8": "1 C at 1.30 to 1.32 Å and 1 N at 1.37 to 1.41 Å (C–N–N 102 to 110°)", "N3 and N5": "1 C at 1.31 Å and 1 O at 1.35 to 1.39 Å (C–N–O 105 to 106°)", "N6 and N9": "2 H at 1.01 to 1.03 Å (112 to 114° apart) and 1 C at 1.36 Å", "N10": "2 H at 1.02 Å (109° apart) and 1 N at 1.39 Å"}, "lowest_mixture_of_other_formulas": [{"formula": "C3H6N6", "space_group": "P2_1/c", "share_of_atoms": 0.341, "formation_energy_eV_per_atom": -0.23}, {"formula": "N2", "space_group": "P4_2/mnm", "share_of_atoms": 0.273, "formation_energy_eV_per_atom": -0.047, "structure_is_from": "the Materials Project"}, {"formula": "NH4CH2O2N", "space_group": "Ibam", "share_of_atoms": 0.25, "formation_energy_eV_per_atom": -0.731, "structure_is_from": "the Materials Project"}, {"formula": "C", "share_of_atoms": 0.136}], "energy_above_that_mixture_meV_per_atom": 375}, "measured": ["Measured at 170 K: a = 6.811 Å, b = 8.207 Å, c = 8.512 Å, α = 108.62°, β = 109.31° and γ = 92.75° (Lei et al., Dalton Transactions, 2021; COD 7708241). The relaxed volume is 4.4% smaller. In the measured cell, the relaxed fractional coordinates put every atom but H within 0.05 Å of its measured place, and every H within 0.20 Å. A measured place of H is often rough, above all where it was found with X-rays, which hardly see H and put it too near the atom that it is bonded to.", "Measured: volume 9.53 Å³/atom (170 K, diffraction)."], "notes_on_the_results": {"notes": ["DFT reaches this structure both by itself and after a learned potential has taken the relaxation's first steps. No distortion of lower symmetry was looked for, except any that an order of spins or orbitals brings, so the crystal may be unstable against one.", "The strongest bonds, judged by their lengths, form separate C₅H₆ON₁₀ groups, and the shortest contact between those is H–N at 1.90 Å. Between atoms other than H it is N–N at 2.91 Å.", "The relaxed crystal is itself among the listed phases, and the Materials Project or the COD lists a sample in its space group.", "No moments survive from a start with parallel spins.", "The band gap is indirect, from the zone-boundary point k = (0.5, 0, −0.5) to the zone-boundary point k = (0.5, 0.5, −0.5). The least direct gap lies at the zone-boundary point k = (0.5, 0.5, −0.5). Here k is in the reciprocal axes of the conventional cell."]}, "run_times": {"relaxation_and_ground_state": ["The learned potential PET-MAD, first guess at the structure, which DFT may not use (44 atoms): 55 s on 4 vCPUs (AMD EPYC).", "r²SCAN+rVV10 single point, 2 runs (44 atoms, 36 k-points, spin-polarised): 15 to 16 s each on 16 vCPUs (AMD EPYC).", "r²SCAN+rVV10 relaxation, 4 runs (44 atoms): from 18 s (18 k-points, 8 steps) to 32 s (36 k-points, 14 steps) on 16 vCPUs (AMD EPYC), summing to 91 s.", "r²SCAN+rVV10 single point with band energies, 2 runs (44 atoms, 36 k-points): 14 s (bands at 60 k-points) and 23 s (bands at 126 k-points) on 16 vCPUs (AMD EPYC).", "Together these used 46 vCPU-minutes."]}}